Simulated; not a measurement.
{"formula": "Nd2O2S", "space_group": "P-3m1", "property": "electric field gradients and quadrupole couplings", "method": {"name": "r²SCAN", "program": "our DFT code", "known_error": "In our tests on 74 crystals, 83 quadrupole couplings of various elements lay typically 10% from the measured ones, and within 25% four times in five, though small ones can be far off."}, "notes": ["The gradients are for atoms at rest. Vzz is the tensor's principal value of largest size. A coupling is the size of eQVzz/h, for the isotope's tabulated quadrupole moment Q (Stone, IAEA, INDC(NDS)-0833, 2021).", "Any hyperfine field from the 4f moments of Nd is left out.", "The remaining notes are on the crystal's structure and ground state.", "Nd is calculated as trivalent, with its 4f electrons held in the core, so their moment and levels are left out. Its PAW file is pslibrary's, regenerated with an added f projector that was set by agreement with VASP.", "The gap in r²SCAN is usually too narrow, but the 4f levels that are left out, above all Pr's and Tb's, can really lie inside a wide gap, and make the real one narrower still."], "values": {"sites": {"Nd": {"Vzz_1e21_V_per_m2": null}, "O": {"Vzz_1e21_V_per_m2": -1.31, "asymmetry": 0.0, "Vzz_axis": "along c (towards a neighbouring Nd)", "isotope": "17O", "quadrupole_coupling_size_MHz": 0.809, "highest_NQR_line_MHz": 0.243}, "S": {"Vzz_1e21_V_per_m2": 1.11, "asymmetry": 0.0, "isotope": "33S", "quadrupole_coupling_size_MHz": 1.86, "highest_NQR_line_MHz": 0.931}}}, "structure": {"cell": {"a": 3.971, "c": 6.836}, "sites": [["Nd", "2d", "1/3", "2/3", 0.2808], ["O", "2d", "1/3", "2/3", 0.629], ["S", "1a", 0, 0, 0]], "relaxed_in": "r²SCAN", "starting_structure": "a measured one from the Crystallography Open Database"}, "ground_state": {"method": "r²SCAN", "program": "our DFT code", "energy_above_hull_meV_per_atom": 0, "magnetic_order_without_4f_moments": "none"}, "notes_on_the_results": {"notes": ["In 10²¹ V/m², Vzz comes out as +0.97 (asymmetry 0.00) at Nd. That isn't given as a value, since the 4f electrons are frozen as a round shell, which leaves out their own gradient.", "By Löwdin's projections, O's p orbital along the axis of Vzz holds 1.68 electrons, and the two across it 1.65 each on average. These counts move charge from anions to cations, so they compare only between sites with like neighbours, and to about 0.03 electron. In our tests an imbalance of under 0.2 electron followed the gradient poorly."]}, "run_times": {"this_property": ["Our DFT code, r²SCAN single point with electric field gradients (5 atoms, 450 k-points): 4 s on 4 vCPUs (AMD EPYC).", "Our DFT code, r²SCAN single point (5 atoms, 450 k-points): 4 s on 4 vCPUs (AMD EPYC).", "Together these used 32 vCPU-seconds."]}}